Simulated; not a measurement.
{"formula": "CaSeO4", "space_group": "Cmce", "property": "surface energy and band edges", "of": {"face": "(0 1 0)", "termination": "O, with CaSeO2 at 1.19 Å beneath it as cut"}, "method": {"name": "r²SCAN on a slab, with HSE06 for the band edges that are marked so", "program": "dft", "known_error": "In our tests on ten faces, ionisation energies were on average 0.4 eV off in HSE06 and 0.8 in r²SCAN, and up to 1.1 and 1.7 too low (MgO), and seven faces' affinities 0.3 and 0.4 eV off on average, and up to 0.9 and 1.2; the surface energy is untested."}, "notes": ["The band edges are the crystal's own, and leave out the face's states in the gap.", "The cut breaks 8.7 Ca–O (2.43 Å) bonds per nm², for the two new faces together.", "The slab is bare and stoichiometric. A learned potential (PET-OMat) chose its cut and starting positions, from which r²SCAN relaxed it, with its middle held. A reconstruction may have been missed.", "The remaining notes are on the crystal's structure and ground state.", "The gap in r²SCAN is typically 20 to 30% too narrow, by our tests."], "values": {"surface_energy_J_per_m2": 0.32, "ionisation_energy_eV": 8.28, "electron_affinity_eV": 3.72, "ionisation_energy_hse06_eV": 9.18, "electron_affinity_hse06_eV": 3.3, "gap_at_face_eV": 4.35, "filled_surface_states_above_valence_top_eV": 0.21, "tensile_surface_stress_averaged_over_directions_N_per_m": 0.4, "outer_atoms_move_out_from_slab_middle_A": {"O": 0.02}}, "structure": {"cell": {"a": 7.204, "b": 14.414, "c": 6.376}, "sites": [["Ca", "8f", 0, 0.1247, 0.1204], ["Se", "8f", 0, 0.1233, 0.6165], ["O", "8f", 0, 0.0389, 0.7899], ["O", "8f", 0, 0.2184, 0.759], ["O", "16g", 0.1786, 0.1192, 0.4563]], "relaxed_in": "r²SCAN", "starting_structure": "a calculated one from the Materials Project", "slab": {"atoms": 72, "thickness_A": 21.6, "surface_cell": {"a": 6.38, "b": 7.2, "gamma": 90.0}}}, "ground_state": {"method": "r²SCAN", "program": "dft", "energy_above_hull_meV_per_atom": 0, "magnetic_order": "none"}, "run_times": {"this_property": ["The learned potential PET-OMat, first guess at the structure, which DFT may not use (24 atoms): 10 s on 4 vCPUs (AMD EPYC).", "The learned potential PET-OMat, screening and relaxations of candidate slabs, 3 runs (at most 128 atoms): from 2.2 min (1 face) to 14 min (14 faces) on 16 vCPUs, summing to 20 min.", "r²SCAN relaxation in a fixed cell, 8 runs (cell with vacuum): from 7 s (48 atoms, 9 k-points, 5 steps) to 57 s (72 atoms, 6 k-points, 6 steps) on 16 vCPUs, summing to 3.4 min.", "r²SCAN single point, 9 runs (cell with vacuum): from 8 s (48 atoms, 12 k-points) to 68 s (120 atoms, 8 k-points) on 16 vCPUs, summing to 4.1 min.", "r²SCAN single point, 6 runs: from 12 s (24 atoms, 48 k-points) to 52 s (72 atoms, 2 k-points, cell with vacuum) on 4 vCPUs, summing to 3.0 min.", "r²SCAN single point with band energies, 4 runs (cell with vacuum): from 51 s (72 atoms, 12 k-points, bands at 16 k-points) to 2.2 min (120 atoms, 8 k-points, bands at 14 k-points) on 16 vCPUs, summing to 5.0 min.", "r²SCAN single point with band energies, 2 runs (24 atoms, bands at 1 k-point): 15 s (3×3×3 k-mesh) and 18 s (32 k-points) on 4 vCPUs (Intel Xeon).", "HSE06 single point with band energies (24 atoms, 3×3×3 k-mesh, bands at 4 k-points): 30 s on 16 vCPUs (Intel Xeon).", "HSE06 single point, 4 runs (cell with vacuum): from 31 s to 46 s (both of those: 48 atoms, 4 k-points) on 16 vCPUs (AMD EPYC), summing to 2.5 min.", "Together these used 9.7 vCPU-hours.", "These runs were for 4 cuts of its faces together."]}}